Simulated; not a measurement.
{"formula": "CuSO4·H2O", "space_group": "P-1", "property": "relaxed structure and formation energy", "method": {"name": "r²SCAN+rVV10", "program": "dft", "known_error": "On layered crystals in our tests, it missed measured formation enthalpies by 0.08 eV per atom and volumes by 1.9% on average. Its competing phases and elements may have used any of our builds. Put on one zero, their energies agreed within 0.13 meV per atom in nine of ten, but about one magnetic run in fifty ended in another state."}, "notes": ["The hull is built from a list of measured and predicted phases of these elements, in the same method. Most of those were relaxed by a learned potential and then loosely by DFT, which in a few left the potential's cell as it was.", "In our tests the cohesive energies of 22 transition metals missed by 0.4 eV per atom on average, and a compound carries its elements' errors in proportion.", "The formation energy leaves out zero-point energy, which matters with so much hydrogen.", "A label such as Cu1 counts that element's sites, in the structure's order.", "The formation energy is relative to fcc Cu, H₂ molecules, orthorhombic S₈ and O₂ molecules.", "Our list of phases has no other structure of this formula, so none was compared.", "Its gap is called direct or indirect in the zone of the magnetic cell, which is twice as large as the crystal's primitive cell and folds its bands.", "Without a U, the gap in r²SCAN+rVV10 of a compound with moments on an open d shell can be several times too narrow.", "r²SCAN+rVV10 can choose the wrong magnetic order, or give one to a crystal that really has none."], "structure": {"cell": {"a": 4.987, "b": 5.162, "c": 7.521, "alpha": 109.64, "beta": 107.27, "gamma": 91.56}, "sites": [["Cu", "1a", 0, 0, 0], ["Cu", "1f", 0.5, 0, 0.5], ["H", "2i", -0.0109, 0.7853, 0.3233], ["H", "2i", 0.1849, 0.6303, 0.2083], ["S", "2i", 0.387, 0.6784, 0.7597], ["O", "2i", 0.1445, 0.8187, 0.275], ["O", "2i", 0.2566, 0.7358, 0.9196], ["O", "2i", 0.2761, 0.4004, 0.6099], ["O", "2i", 0.2992, 0.3137, 0.1498], ["O", "2i", 0.3346, 0.8997, 0.6746]], "relaxed_in": "r²SCAN+rVV10", "before_relaxation": {"source": "a calculated one from the Alexandria database", "space_group": "P-1", "cell": {"a": 5.041, "b": 5.325, "c": 7.817, "alpha": 108.55, "beta": 105.85, "gamma": 93.34}, "sites": [["Cu", "1a", 0, 0, 0], ["Cu", "1f", 0.5, 0, 0.5], ["H", "2i", 0.0018, 0.75, 0.3283], ["H", "2i", 0.209, 0.6259, 0.2189], ["S", "2i", 0.3858, 0.6898, 0.7644], ["O", "2i", 0.1588, 0.8018, 0.2849], ["O", "2i", 0.2579, 0.7525, 0.9212], ["O", "2i", 0.2711, 0.4171, 0.6277], ["O", "2i", 0.3034, 0.3062, 0.1524], ["O", "2i", 0.3388, 0.9002, 0.6762]]}}, "values": {"formation_energy_eV_per_atom": -1.227, "energy_above_hull_meV_per_atom": 0, "cohesive_energy_eV_per_atom": 4.13, "band_gap_eV": 1.53, "gap_is_direct": false, "least_direct_gap_eV": 1.56, "density_g_per_cm3": 3.42, "volume_Å3_per_atom": 9.58, "magnetic_order": "antiferromagnetic", "kind_of_order_is_decided_in_this_method": true, "net_moment_μB_per_formula_unit": 0.0, "dimensions_of_bonding": 3, "is_polar": false, "nearest_neighbours_Å": {"H–O": 0.98, "S–O": 1.46, "Cu–O": 1.94}, "neighbours": {"Cu1 and Cu2": "6 O (4 at 1.94 to 1.99 and 2 at 2.39 to 2.47 Å) [CuO₆ octahedron, uneven bonds, angles 77 to 103°]", "H1": "1 O at 0.98 Å, facing 1 O at 1.89 Å (O–H···O 161°)", "H2": "1 O at 0.99 Å, facing 1 O at 1.70 Å (O–H···O 166°)", "S": "4 O (1 at 1.46, 2 at 1.48 and 1 at 1.50 Å)", "O1": "2 H at 0.98 and 0.99 Å (104° apart) and 2 Cu at 1.99 and 2.47 Å (Cu–O–Cu 119°)", "O2, O4 and O5": "1 S at 1.48 to 1.50 Å and 1 Cu at 1.94 to 1.97 Å (S–O–Cu 130 to 132°)", "O3": "1 S at 1.46 Å and 1 Cu at 2.39 Å (S–O–Cu 132°)"}, "shortest_distances_of_other_pairs_Å": {"Cu–Cu": 3.85}, "lowest_mixture_of_other_formulas": [{"formula": "CuSO4·3H2O", "space_group": "Cc", "share_of_atoms": 0.556, "formation_energy_eV_per_atom": -1.17, "structure_is_from": "the Materials Project"}, {"formula": "CuSO4", "space_group": "Pnma", "share_of_atoms": 0.444, "formation_energy_eV_per_atom": -1.265, "structure_is_from": "the Materials Project"}], "energy_above_that_mixture_meV_per_atom": -15}, "measured": ["Measured at 100 K: a = 5.028 Å, b = 5.150 Å, c = 7.672 Å, α = 110.92°, β = 109.07° and γ = 88.64° (Ibrahim and Boeré, New Journal of Chemistry, 2022; COD 7061268). The relaxed volume is 1.2% smaller. In the measured cell, the relaxed fractional coordinates put every atom but H within 0.15 Å of its measured place, and every H within 0.53 Å. A measured place of H is often rough, above all where it was found with X-rays, which hardly see H and put it too near the atom that it is bonded to.", "Measured: formation enthalpy -1084 kJ/mol for CuSO4(H2O), or -1.248 eV/atom (298.15 K).", "Measured: formation enthalpy -1085.8 kJ/mol for CuSO4(H2O).", "Measured: formation enthalpy -1085.8 kJ/mol for CuSO4(H2O), or -1.2504 eV/atom.", "Measured: volume 9.69 Å³/atom (100 K, diffraction)."], "notes_on_the_results": {"notes": ["DFT reaches this structure both by itself and after a learned potential has taken the relaxation's first steps. No distortion of lower symmetry was looked for, except any that an order of spins or orbitals brings, so the crystal may be unstable against one.", "Through its 6 O, each Cu shares corners with 2 Cu (Cu–O–Cu 119°) and 4 S. Through its 4 O, S shares corners with 4 Cu."]}, "run_times": {"relaxation_and_ground_state": ["The learned potential PET-MAD, first guess at the structure, which DFT may not use (18 atoms): 15 s on 4 vCPUs (AMD EPYC).", "r²SCAN+rVV10 single point, 22 runs (spin-polarised): from 4 s (18 atoms, 48 k-points, light settings) to 45 s (36 atoms, 120 k-points) on 16 vCPUs, summing to 3.8 min.", "r²SCAN+rVV10 single point (18 atoms, 48 k-points, light settings): 22 s on 4 vCPUs (Intel Xeon).", "r²SCAN+rVV10 relaxation, 2 runs (18 atoms, spin-polarised): 13 s (45 k-points, 8 steps) and 23 s (72 k-points, 10 steps) on 16 vCPUs (Intel Xeon).", "r²SCAN+rVV10 single point with band energies, 2 runs (36 atoms, 120 k-points, spin-polarised): 27 s (bands at 45 k-points) and 82 s (bands at 115 k-points) on 16 vCPUs.", "Together these used 1.7 vCPU-hours."]}}